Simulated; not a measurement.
{"formula": "Lu2GeO5", "space_group": "Pnma", "property": "spin–orbit splittings at the band edges", "method": {"name": "r²SCAN with spin–orbit coupling", "program": "dft", "known_error": "In our tests on 11 semiconductors with no atom heavier than tellurium, r²SCAN's split-off energies were typically 5% under the measured ones (in Carrier and Wei, arXiv:cond-mat/0403409), while its gaps are usually too narrow, and its spin splittings have had only one test against measurement (Sakano et al., arXiv:1205.3005)."}, "notes": ["The bands, and so the gap, were made self-consistent with spin–orbit coupling, with no atom moved.", "The crystal has an inversion, which with time reversal keeps every level twofold, so no band's spins are split.", "r²SCAN puts lutetium's filled 4f level too high, so it may form the valence top here or mix into it, where a real crystal's doesn't.", "Coordinates of k are in the reciprocal axes of the conventional cell.", "The remaining notes are on the crystal's structure and ground state.", "The gap in r²SCAN is typically 20 to 30% too narrow, by our tests."], "caution": "The crystal's structure or ground state is in some doubt; see the notes after the results.", "values": {"r²SCAN_gap_without_the_coupling_eV": 4.04, "r²SCAN_gap_with_the_coupling_eV": 3.98, "valence_top_at": "near k = (0.03, 0.36, 0.03)", "conduction_bottom_at": "Γ", "valence_spin_splitting_meV": 0, "valence_spin_splitting_coefficient_α_eV_Å": 0, "conduction_spin_splitting_meV": 0, "conduction_spin_splitting_coefficient_α_eV_Å": 0}, "structure": {"cell": {"a": 10.075, "b": 3.62, "c": 10.929}, "sites": [["Lu", "4c", 0.1124, 0.25, 0.2208], ["Lu", "4c", 0.136, 0.25, 0.5545], ["Ge", "4c", 0.173, 0.25, 0.8793], ["O", "4c", 0.004, 0.25, 0.8471], ["O", "4c", 0.2242, 0.25, 0.038], ["O", "4c", 0.2544, 0.25, 0.7298], ["O", "4c", 0.2691, 0.25, 0.3815], ["O", "4c", 0.493, 0.25, 0.1061]], "relaxed_in": "r²SCAN", "starting_structure": "a calculated one from the Materials Project"}, "ground_state": {"method": "r²SCAN", "program": "dft", "energy_above_hull_meV_per_atom": 18, "magnetic_order": "none"}, "notes_on_the_results": {"notes": ["Without the coupling, neither edge is a threefold level that lies clear of the other bands, so no split-off energy is given.", "The remaining notes are on the crystal's structure and ground state.", "Another structure of this formula, one from the Materials Project in space group P2_1/c, lies 5 meV per atom below the crystal."]}, "run_times": {"this_property": ["r²SCAN+SOC single point with band energies (32 atoms, 32 k-points, with a search for the band edges over many further k-points): 43 s on 16 vCPUs (AMD EPYC)."]}}